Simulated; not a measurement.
{"material": "amorphous SiO₂/largely crystalline HfO₂ with an oxide layer of 75% Ag and 25% Sr", "family": "dipole layers between amorphous silica and largely crystalline hafnia", "design": {"dopant": "Ag", "codopant": "Sr", "share": 25}, "added_cations_1e14_per_cm2": {"Ag": 5.44, "Sr": 1.81}, "method": "Learned potentials made this structure. NEP89 quenched the two films, and PET-MAD relaxed them, and then, with every mass set to 25 u, melted the middle of the stack at 5000 K, held it at 3200 K for 4.5 ps, cooled it to 1400 K in 9 ps and then to 100 K, and relaxed it. r²SCAN at 500 eV (PAW, Γ point, dipole correction) then relaxed it for up to 12 steps, towards 0.12 eV/Å. Atoms tagged 0 stayed where the potentials put them, and those tagged 2 moved as one body. The undoped stacks' and crystalline oxides' values were calculated beforehand in the DFT code, with the same PAW files. A threshold shift is the vacuum step of a blank, which is the same stack with a layer of HfO₂, less this stack's.", "check_against_measurements": "This method missed its check: for six elements, differences between mean shifts were 0.32 V off, where 0.25 was allowed and predicting no change gives 0.44. That supports a large change's direction, and not its size. The other quantities are unchecked. No measured shift was compared for Ag. Measured with Sr alone, in other stacks: the most negative of five caps of unknown dose (Kirsch et al., Applied Physics Letters, 2008), whose shifts were 0.25 to 0.6 V in size (Sivasubramani et al., VLSI Symposium 2007).", "limits": "There is no silicon channel, gate metal or fixed charge, and the layer was put at the interface by hand. The potentials have no explicit long-range electrostatics. PET-MAD's energies favour large dipoles more than r²SCAN's do, so it probably exaggerates differences between layers. The slab's free faces can set its gap. The melt's height is fixed by an assumed volume for each oxide, which the added thickness mostly repeats.", "note": "This is one small glass. Its step scatters from glass to glass by 0.6 to 1.2 V, depending on the layer, so only the mean of many is a prediction. A state's shares are as the DFT code divides it among the atoms, and another division would give other shares.", "zero_of_the_shifts": "The blank only adds HfO₂ to HfO₂, which should shift nothing, yet its vacuum step lies 0.26 ± 0.05 V from that of the stack with no layer, for an unknown cause. So the zero of these shifts is unsure by about that much, and those from the blank were mostly more negative than the measured ones.", "threshold_shift_of_all_cells_V": {"mean": -1.051, "standard_error": 0.075, "cells": 123, "mean_from_the_stack_with_no_layer": -0.787}, "r2SCAN": {"vacuum_step_hafnia_less_silica_eV": 0.278, "slab_gap_eV": 2.183, "highest_filled_state_shares": {"O": 0.45, "Si": 0.01, "Hf": 0.03, "Sr": 0.0, "Ag": 0.51}, "lowest_empty_state_shares": {"O": 0.42, "Si": 0.03, "Hf": 0.03, "Sr": 0.0, "Ag": 0.52}, "threshold_shift_V": -1.573, "largest_force_left_eV_per_angstrom": 0.273, "dopants": {"Ag": {"effective_coordination_number": 2.87, "oxygen_bond_angstrom": 2.33, "share_of_its_oxygens_on_Si": 0.53, "share_of_its_oxygens_on_Hf": 0.67}, "Sr": {"effective_coordination_number": 6.24, "oxygen_bond_angstrom": 2.604, "share_of_its_oxygens_on_Si": 0.2, "share_of_its_oxygens_on_Hf": 0.87}}, "Si_O_Si_bridges": 45, "oxygens_on_one_Si": 6, "O_O_bonds": 0}, "structure_from_the_learned_potentials": {"cell_angstrom": [10.5, 10.5, 28.0], "elements": "O O Si O O O O Si O O O Si O O O Si O Si Si O O O O O O O Si O Si Si O O O Si O O Si O Si O Si O O O O Si O O Si O Si O O O O Si O O Si O O Si Si O O Si Si O Si Si O O O O Hf O O O O O O O O O Hf Hf O Hf Hf O O Hf O Hf O O O Hf O Hf Hf O O O O O O Hf Hf O O O Hf Hf O O Hf O Hf O O Hf O O O Hf O O O O Hf Hf O Hf O O O Hf O O O O Hf Hf O Sr O O Ag O Ag Ag O Ag Sr Ag Ag", "tags": "1000100110000110010010110010011010101111100110011111001110000100111100112212111222122212111221121121212122212211121212112222122111122211211121211111111111111", "positions_angstrom": [[6.428, 9.152, 9.717], [10.329, 9.98, 5.295], [3.38, 1.358, 5.998], [6.757, 5.049, 8.192], [0.765, 9.313, 9.735], [6.169, 8.656, 5.495], [4.841, 9.188, 7.677], [3.714, 8.774, 11.834], [5.878, 2.823, 13.01], [3.032, 5.545, 5.07], [8.821, 7.913, 5.371], [7.364, 7.682, 6.038], [7.902, 3.769, 6.223], [8.413, 7.627, 10.241], [2.979, 1.952, 10.116], [0.332, 0.782, 6.113], [10.494, 8.426, 7.403], [4.131, 2.083, 9.002], [10.331, 9.633, 8.492], [9.469, 2.91, 8.219], [9.306, 4.57, 10.371], [4.723, 3.605, 8.819], [2.774, 5.175, 11.764], [5.23, 0.888, 9.324], [10.488, 4.592, 6.515], [1.016, 7.548, 5.104], [10.256, 3.607, 9.499], [3.54, 8.05, 5.732], [9.413, 3.357, 6.658], [4.326, 5.686, 11.948], [0.32, 4.43, 12.515], [0.295, 0.471, 7.717], [0.405, 2.436, 10.385], [10.304, 8.426, 5.773], [4.293, 9.807, 12.888], [1.853, 0.997, 5.678], [0.914, 9.426, 11.343], [5.258, 5.447, 10.593], [1.909, 4.282, 12.836], [8.154, 4.126, 12.616], [1.744, 1.893, 11.152], [9.912, 2.078, 5.791], [6.963, 6.157, 5.734], [6.795, 3.372, 10.444], [0.921, 4.599, 8.984], [3.625, 4.202, 5.836], [1.872, 6.428, 7.235], [2.092, 8.51, 11.921], [7.736, 8.507, 9.07], [4.359, 7.309, 12.13], [5.935, 4.427, 9.523], [1.293, 0.448, 11.706], [3.558, 1.579, 7.605], [3.666, 2.724, 5.146], [7.989, 1.565, 11.988], [5.018, 9.753, 9.2], [0.137, 2.367, 15.43], [4.324, 0.111, 5.531], [2.386, 6.914, 5.752], [5.187, 4.408, 6.203], [7.48, 7.823, 7.638], [8.8, 7.892, 11.813], [4.714, 9.126, 6.076], [2.556, 3.998, 7.059], [9.98, 9.001, 11.952], [9.406, 4.893, 11.964], [7.132, 2.955, 12.059], [2.164, 2.709, 12.466], [6.7, 4.818, 6.58], [1.29, 4.928, 7.471], [9.321, 6.454, 12.374], [8.752, 9.792, 8.853], [6.453, 5.817, 22.866], [1.203, 8.571, 21.105], [2.046, 3.106, 15.985], [1.195, 5.843, 20.914], [2.121, 4.537, 14.39], [2.23, 1.831, 17.609], [7.815, 7.513, 17.995], [4.707, 8.573, 21.094], [4.706, 0.598, 20.909], [6.454, 0.567, 22.861], [2.676, 6.901, 18.477], [2.951, 5.818, 22.86], [9.956, 9.691, 21.403], [8.202, 1.854, 22.498], [4.744, 4.89, 16.646], [8.202, 7.102, 22.496], [1.1, 0.587, 18.715], [2.812, 9.998, 19.215], [1.369, 4.628, 16.986], [4.703, 1.855, 22.492], [4.702, 3.321, 21.103], [3.112, 8.676, 17.581], [6.526, 10.005, 19.212], [9.953, 8.255, 22.93], [4.783, 5.11, 13.359], [8.242, 0.642, 18.841], [6.451, 8.258, 22.917], [4.582, 5.622, 18.478], [4.703, 7.108, 22.487], [9.551, 7.722, 15.62], [6.451, 3.008, 22.927], [7.29, 2.795, 15.353], [1.199, 3.318, 21.102], [9.95, 5.814, 22.866], [8.209, 8.568, 21.105], [9.673, 8.496, 17.493], [9.948, 4.437, 21.396], [9.95, 3.006, 22.923], [6.43, 4.967, 19.165], [9.903, 1.677, 18.115], [8.342, 5.696, 18.733], [2.95, 4.439, 21.396], [1.016, 9.554, 17.316], [2.956, 8.257, 22.917], [5.654, 3.842, 14.862], [9.956, 0.565, 22.875], [8.71, 2.847, 16.71], [10.254, 6.887, 18.474], [2.95, 3.007, 22.923], [2.956, 9.69, 21.392], [8.209, 0.592, 20.918], [4.704, 5.842, 20.91], [9.96, 4.528, 19.354], [1.201, 1.854, 22.495], [2.958, 0.566, 22.859], [8.232, 9.971, 17.156], [4.65, 10.011, 17.043], [7.295, 2.15, 18.022], [7.843, 7.266, 14.667], [6.453, 4.439, 21.397], [8.2, 3.314, 21.103], [1.2, 7.104, 22.494], [9.897, 9.815, 19.288], [8.62, 4.716, 17.049], [8.2, 5.842, 20.914], [1.237, 5.484, 18.773], [6.51, 8.407, 15.453], [3.042, 4.461, 19.266], [1.198, 0.596, 20.914], [6.834, 5.643, 14.848], [6.46, 9.69, 21.392], [6.361, 8.955, 17.422], [4.967, 7.523, 17.781], [4.527, 6.95, 14.986], [3.988, 2.642, 15.413], [2.692, 8.171, 15.746], [6.385, 0.053, 12.689], [3.919, 9.232, 10.248], [7.925, 1.294, 9.681], [9.438, 1.844, 13.674], [7.646, 8.253, 12.856], [4.133, 0.536, 14.772], [4.643, 1.476, 18.533], [0.747, 0.211, 15.432], [1.124, 6.571, 15.625]]}, "structure_after_r2SCAN": {"cell_angstrom": [10.5, 10.5, 28.0], "elements": "O O Si O O O O Si O O O Si O O O Si O Si Si O O O O O O O Si O Si Si O O O Si O O Si O Si O Si O O O O Si O O Si O Si O O O O Si O O Si O O Si Si O O Si Si O Si Si O O O O Hf O O O O O O O O O Hf Hf O Hf Hf O O Hf O Hf O O O Hf O Hf Hf O O O O O O Hf Hf O O O Hf Hf O O Hf O Hf O O Hf O O O Hf O O O O Hf Hf O Hf O O O Hf O O O O Hf Hf O Sr O O Ag O Ag Ag O Ag Sr Ag Ag", "tags": "1000100110000110010010110010011010101111100110011111001110000100111100112212111222122212111221121121212122212211121212112222122111122211211121211111111111111", "positions_angstrom": [[6.389, 9.163, 9.709], [10.329, 9.98, 5.295], [3.38, 1.358, 5.998], [6.757, 5.049, 8.192], [0.759, 9.416, 9.754], [6.169, 8.656, 5.495], [4.841, 9.188, 7.677], [3.667, 8.999, 11.674], [5.806, 3.111, 12.986], [3.032, 5.545, 5.07], [8.821, 7.913, 5.371], [7.364, 7.682, 6.038], [7.902, 3.769, 6.223], [8.389, 7.69, 10.271], [3.006, 1.916, 10.089], [0.332, 0.782, 6.113], [10.494, 8.426, 7.403], [4.162, 2.089, 8.988], [10.331, 9.633, 8.492], [9.469, 2.91, 8.219], [9.249, 4.588, 10.253], [4.723, 3.605, 8.819], [2.755, 5.369, 11.424], [5.318, 0.947, 9.247], [10.488, 4.592, 6.515], [1.016, 7.548, 5.104], [10.248, 3.613, 9.471], [3.54, 8.05, 5.732], [9.413, 3.357, 6.658], [4.287, 5.912, 11.694], [0.319, 4.374, 12.266], [0.295, 0.471, 7.717], [0.42, 2.423, 10.32], [10.304, 8.426, 5.773], [4.31, 9.982, 12.732], [1.853, 0.997, 5.678], [0.864, 9.559, 11.365], [5.278, 5.583, 10.43], [1.912, 4.523, 12.553], [8.102, 4.43, 12.52], [1.774, 1.985, 11.119], [9.912, 2.078, 5.791], [6.963, 6.157, 5.734], [6.773, 3.413, 10.461], [0.935, 4.598, 8.98], [3.625, 4.202, 5.836], [1.872, 6.428, 7.235], [2.068, 8.653, 11.898], [7.714, 8.522, 9.08], [4.344, 7.535, 11.813], [5.943, 4.439, 9.504], [1.302, 0.574, 11.778], [3.558, 1.579, 7.605], [3.666, 2.724, 5.146], [7.977, 1.78, 12.193], [5.031, 9.833, 9.153], [0.106, 3.167, 15.274], [4.324, 0.111, 5.531], [2.386, 6.914, 5.752], [5.187, 4.408, 6.203], [7.48, 7.823, 7.638], [8.848, 7.931, 11.853], [4.714, 9.126, 6.076], [2.556, 3.998, 7.059], [9.908, 9.186, 11.931], [9.429, 5.016, 11.818], [7.111, 3.167, 12.099], [2.273, 2.925, 12.329], [6.7, 4.818, 6.58], [1.29, 4.928, 7.471], [9.678, 6.57, 12.126], [8.739, 9.8, 8.818], [6.314, 6.643, 22.381], [1.064, 9.397, 20.62], [1.982, 3.856, 15.758], [1.056, 6.669, 20.429], [2.102, 5.051, 14.023], [2.182, 2.72, 17.418], [7.687, 8.214, 17.16], [4.568, 9.399, 20.609], [4.567, 1.424, 20.424], [6.314, 1.393, 22.376], [2.518, 7.747, 17.949], [2.812, 6.644, 22.375], [9.817, 10.517, 20.918], [8.062, 2.68, 22.014], [4.39, 5.441, 16.366], [8.063, 7.928, 22.011], [1.0, 1.394, 18.288], [2.707, 10.759, 18.741], [1.156, 5.454, 16.568], [4.564, 2.681, 22.007], [4.563, 4.147, 20.618], [3.017, 9.504, 17.081], [6.422, 10.802, 18.715], [9.814, 9.081, 22.446], [4.702, 5.425, 13.138], [8.14, 1.476, 18.363], [6.312, 9.084, 22.433], [4.411, 6.434, 18.063], [4.564, 7.934, 22.002], [9.647, 8.459, 15.24], [6.312, 3.834, 22.442], [7.384, 3.53, 15.125], [1.06, 4.144, 20.618], [9.811, 6.64, 22.381], [8.07, 9.394, 20.62], [9.676, 9.399, 16.988], [9.809, 5.263, 20.911], [9.811, 3.832, 22.438], [6.316, 5.854, 18.668], [9.837, 2.51, 17.765], [8.224, 6.576, 18.281], [2.81, 5.265, 20.911], [0.956, 10.437, 16.803], [2.817, 9.083, 22.432], [5.554, 4.358, 14.709], [9.817, 1.391, 22.39], [8.814, 3.82, 16.404], [10.041, 7.812, 18.139], [2.811, 3.833, 22.438], [2.817, 10.516, 20.907], [8.07, 1.418, 20.433], [4.565, 6.668, 20.425], [9.766, 5.334, 18.802], [1.062, 2.68, 22.01], [2.818, 1.392, 22.375], [8.136, 10.772, 16.683], [4.555, 10.816, 16.557], [7.321, 3.114, 17.695], [7.801, 7.557, 15.044], [6.314, 5.265, 20.912], [8.06, 4.14, 20.618], [1.061, 7.93, 22.01], [9.781, 10.637, 18.811], [8.578, 5.821, 16.412], [8.061, 6.668, 20.429], [1.076, 6.385, 18.307], [6.46, 9.059, 15.014], [2.838, 5.344, 18.829], [1.059, 1.422, 20.429], [6.457, 6.189, 14.835], [6.32, 10.516, 20.907], [6.224, 9.781, 16.907], [4.853, 8.308, 17.281], [4.465, 7.606, 14.499], [3.901, 3.13, 15.177], [2.6, 8.983, 15.224], [6.744, 0.02, 13.254], [3.799, 9.457, 10.101], [8.08, 1.08, 10.121], [9.512, 2.071, 13.812], [7.726, 8.105, 12.944], [4.118, 1.288, 13.983], [4.546, 2.286, 18.068], [1.474, 0.403, 14.492], [1.094, 7.234, 15.001]]}, "run_times": ["melt and quench of 2 cells with the learned potential PET-MAD, 64 runs (157 atoms): 2,708 to 5,599 s each on 4 vCPUs (AMD EPYC, Intel Xeon).", "r²SCAN relaxation, 125 runs (157 atoms): 108 to 845 s each on 16 vCPUs (AMD EPYC, Intel Xeon).", "HSE06 single point, 4 runs (157 atoms): 424 to 968 s each on 16 vCPUs (AMD EPYC, Intel Xeon)."]}